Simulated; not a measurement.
{"formula": "CrCl3·6H2O", "space_group": "C2/c", "property": "magnetic ordering temperature, exchange couplings and magnons", "method": {"name": "r²SCAN+U+rVV10 (U = 1 eV on Cr) fit to collinear orders' energies, with a classical Monte Carlo", "program": "The DFT code and UppASD 6.0.2", "known_error": "On oxides and fluorides with a U it was mostly too low, and came within a quarter of the measured ordering temperature for 7 of 9 in our first test but only 1 of 11 in a second, where it gave 0.1 to 2 times the measured one, and it was far too high for a ferromagnetic iodide."}, "notes": ["These values belong to the calculated collinear order, which may well not be the real one, and another order would have others.", "The couplings are from the energies of collinear orders, with the relaxed crystal held. 14 runs were made, in cells of up to 88 atoms. The k-meshes have 12 to 24 points.", "The model leaves out anisotropy, which can hold a collinear order against a small gain.", "The Curie–Weiss temperature is much rougher than an ordering temperature, and can have the wrong sign where couplings compete.", "A coupling's neighbours are the number of such pairs that an atom of its first site has, on average.", "With the same couplings, quantum spins S would have mean-field and Curie–Weiss temperatures (S + 1)/S times as large as these classical ones.", "With a U the couplings and magnons may still be too strong. Classical spins order too low, which can hide that in the temperature.", "The remaining notes are on the crystal's structure and ground state.", "In our tests on oxides, the gap in r²SCAN with a U missed measured ones by 0.5 eV on average, and was about as often too wide as too narrow.", "r²SCAN+U+rVV10 can choose the wrong magnetic order, or give one to a crystal that really has none."], "caution": "Some of these results are doubtful; see the notes after them.", "structure": {"cell": {"a": 12.068, "b": 6.496, "c": 11.562, "beta": 94.58}, "sites": [["Cr", "4c", 0.25, 0.25, 0], ["O", "8f", 0.1044, 0.1891, 0.0657], ["O", "8f", 0.0786, 0.2451, 0.5679], ["O", "8f", 0.1982, 0.4774, 0.4365], ["H", "8f", 0.0366, 0.2081, 0.0106], ["H", "8f", 0.0887, 0.2609, 0.1375], ["H", "8f", 0.0662, 0.31, 0.642], ["H", "8f", 0.1514, 0.4789, 0.3633], ["H", "8f", 0.1127, 0.1118, 0.5864], ["H", "8f", 0.1601, 0.3865, 0.4901], ["Cl", "4e", 0, 0.4439, 0.25], ["Cl", "8f", 0.1854, 0.0838, 0.8319]], "relaxed_in": "r²SCAN+U+rVV10 (U = 1 eV on Cr)", "starting_structure": "a calculated one from the Materials Cloud three-dimensional crystals database, as copied in the data set Massive Atomic Diversity"}, "values": {"curie_temperature_K": null, "mean_field_temperature_K": null, "curie_weiss_temperature_K": 0.12, "model_keeps_the_order": false, "magnon_bandwidth_meV": null, "mean_spins_with_what_they_induce_μB": {"Cr": 3.0}, "chief_couplings": [{"pair": "Cr–Cr", "distance_Å": 6.5, "neighbours": 2, "J_meV": 0.02}, {"pair": "Cr–Cr", "distance_Å": 6.63, "neighbours": 4, "J_meV": 0.01}, {"pair": "Cr–Cr", "distance_Å": 6.85, "neighbours": 2, "J_meV": -0.02}, {"pair": "Cr–Cr", "distance_Å": 6.85, "neighbours": 2, "J_meV": 0.0}, {"pair": "Cr–Cr", "distance_Å": 8.02, "neighbours": 2, "J_meV": -0.01}, {"pair": "Cr–Cr", "distance_Å": 8.68, "neighbours": 2, "J_meV": 0.0}]}, "ground_state": {"method": "r²SCAN+U+rVV10", "program": "dft", "energy_above_hull_meV_per_atom": 0, "magnetic_order": "ferromagnetic", "kind_of_order_is_decided_in_this_method": false}, "notes_on_the_results": {"notes": ["They are fitted to E = −Σ J e·e over pairs of unit vectors, so a positive J favours parallel spins. There are 6 couplings, out to 8.7 Å, which take in those of longer bonds. The fit misses the energies by 0.00 meV per spin, where those energies span 0.10 meV per spin. One of the orders lies 0.06 meV per spin below the calculated order.", "All of one atom's couplings add up to: Cr +0.03 meV.", "Cooled in UppASD, the model ends in another collinear order, 0.06 meV per spin below this order. That gain is 78.3% of the cooled state's energy. In that state the Cr–Cr pairs at 6.85 Å that are parallel in this order have a mean cosine of −1.00, and the Cr–Cr pairs at 8.02 Å that are parallel in this order have a mean cosine of −1.00.", "In a classical Monte Carlo (UppASD) the cooled state orders at 0.43 K, against 0.56 K in mean field. Since that state isn't the collinear order that was calculated, neither of its temperatures is given as a value.", "The remaining notes are on the crystal's structure and ground state.", "The magnetic order is undecided, since the lowest states are too close to rank with confidence.", "The gap depends on the order: in r²SCAN+U+rVV10 and on the same k-points, another state, with opposed spins and no net moment, has a gap that is 0.13 eV wider."]}, "run_times": {"this_property": ["r²SCAN+U+rVV10 single point, 14 runs (spin-polarised): from 10 s (44 atoms, 24 k-points) to 33 s (88 atoms, 12 k-points) on 16 vCPUs (AMD EPYC), summing to 4.6 min.", "UppASD, classical Heisenberg Monte Carlo temperature scan with the model's ground state (2 spins and 14 couplings per cell, supercells of some thousands of spins): 32 s on 16 vCPUs (AMD EPYC).", "Together these used 83 vCPU-minutes."]}}